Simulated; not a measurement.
{"property": "local vibrational modes of a defect", "host": "germanium", "formula": "Ge", "defect": "Sn on a site of Ge paired with an interstitial H", "symbol": "Sn_Ge–H_i", "charge": "-1", "space_group_of_the_host": "Fd-3m", "series": ["Local modes of an interstitial H paired with another defect, in germanium", "Local modes of Sn_Ge–H_i in germanium, by charge", "Local modes of Sn_Ge–H_i(-1) across hosts"], "method": "Every value is calculated by DFT, and not measured, in the plane-wave PAW program VASP 6.6.1, and is in the meta-GGA r²SCAN unless it's under another method's name. The cell has 64 sites, on the measured lattice (at 298 K, doi:10.1107/S0021889875010965), with a shifted 2×2×2 k-mesh, a cutoff of 500 eV and the PAW files Ge_d, H_GW and Sn_d. Its charge has a uniform background, and its forces no correction for that. Each run began with a rough one in PBEsol, from neutral atoms, whose mismatch in charge can set off a BRMIX warning there. The form and spin that it starts from were the lowest at this charge in HSE06, in a search of many sites, shapes and spins in our DFT code, on an earlier build, in which this charge is stable for some Fermi levels. That leaves out states whose carrier spreads into the host's bands. Such a search misses a lower form in about 4% of cases. r²SCAN relaxed that start, and moved the light atom (H#1) by ±0.02 Å along three axes. The other force constants began as the perfect supercell's in r²SCAN, with guessed springs for new bonds. Those that a local mode needs were then calculated, by further moves along it, until at least 95% of it lay along calculated moves. That analysis is by our own code. To compare methods, r²SCAN, the screened hybrid HSE06 and the GGAs PBEsol and RPBE were each set to relax the defect in a cell of 64 sites with one k-point, and to move it there along the highest of those modes, up to three (only the highest of a degenerate set), allowing for a small change in their shape. All keep that one lattice. Each method's own would change its values. A stretch's anharmonic levels solve Schrödinger's equation on r²SCAN's curve along that mode alone. That leaves out its coupling to bends, rotation and the neighbours' own motion, which matters most for H between two atoms or in a strong hydrogen bond. There is no dispersion term, spin–orbit coupling, temperature or zero-point expansion of the lattice.", "lab_check": "For modes of H, r²SCAN passed a check against 43 measured lines, mostly stretches, in Si, Ge, III–V and II–VI compounds and oxides. Taking the anharmonic fundamental where one is given, it was 3.3% off on average and 12% at worst, and its changes between defects in one host were 15% off, with the right sign in all 61 that were over 3%. Ten of those stretches have only a harmonic value, which was 5% too high on average. With the same anharmonic shifts, HSE06 was about 4% off (mostly too high), PBEsol 6% (mostly too low) and RPBE 3%. Over both H and heavier atoms, 45 isotope shifts were 4.6% off. Most of the measured lines were read in abstracts, reviews and tables, and no mode in a gap of the host's bands was among them.", "known_error": "No larger cell was tried in this host. In silicon, a cell of this size with this k-mesh mostly gave wavenumbers up to 3% lower than one of 216 sites, and another structure for H beside Pt or Ag. Harder PAW files at 950 eV changed 115 defects' modes by 0.5% on average and 7% at most. Moving every atom changed three defects' by at most 0.2%. A mode near a band's edge can count as local in one cell and not in another, and one can be missed if it's weakly localised, above all in a gap, or if it lies mostly on a displaced neighbour. Under 1,000 cm⁻¹ HSE06's values, which come from its forces, are now and then rough. ", "definitions": "A local mode here lies outside the perfect crystal's phonon bands (over 1% above their top, or in a gap and 2.5% clear of them), and has at least 30% of its kinetic energy on the light atoms and their neighbours. The defect's other atoms may have modes of their own, which are given apart, and only where they were calculated and lie over 2% above the bands. The point group is that of the atoms within about 3 Å of the defect, to 0.05 Å. Modes that it makes degenerate are given as one, at their mean, since the cell's shape and its k-points can split them, and can lower the point group too. Wavenumbers are harmonic unless they're called anharmonic, and are for each element's commonest isotope. Whether a mode shows in infrared absorption or Raman scattering isn't calculated. A light atom's force constants and own wavenumbers are with every other atom held, along its three principal axes, and aren't lines of a spectrum. Its quartiles are those of the wavenumbers among which its kinetic energy along that axis is shared once all atoms move. Inside the host's bands these are rough, since they rest mostly on the perfect crystal's force constants, and are no sharp lines. A small v is a vacancy.", "notes": ["A light atom's bond is 1.5% off that of the search, whose cell had 216 sites, so this cell may be too small for it."], "structure_in_r²SCAN": {"shape": "One H lies between the sites, with 1 Ge at 1.66 Å. One Sn lies 0.30 Å from a 4-fold site of Ge, with 4 Ge at 2.60 to 2.79 Å. Those two atoms are 4.46 Å apart.", "point_group": "C3v", "atoms_Å": {"H#1": "0.000 0.000 0.000", "Ge#2": "0.961 0.961 -0.961", "Sn#3": "2.574 2.574 -2.574"}, "largest_force_left_eV/Å": 0.008}, "electrons_in_r²SCAN": {"net_spin_μB": 0, "least_gap_within_one_spin_at_the_k_point_eV": 0.58, "energies_of_other_net_spins_above_it_unrelaxed_with_64_sites_and_one_k_point_eV": {"2 μB": 0.87}}, "top_of_the_host's_phonon_bands_in_r²SCAN": "297 cm⁻¹, from the force constants of a perfect cell of 216 sites.", "local_modes": [{"r²SCAN_wavenumber_cm⁻¹": 1424, "degeneracy": 1, "lies": "380% above the host's phonon bands", "motion": "It mainly stretches Ge#2–H#1.", "shares_of_its_kinetic_energy": {"H#1": 0.99}, "moves_for_a_longest_of_1": {"H#1": "-0.57 -0.58 0.58"}, "changes_of_bonds_with_those_moves": {"H#1–Ge#2": 1.01}, "direction_of_H#1's_move": "0° from a ⟨111⟩ direction", "isotopes_in_r²SCAN": [{"change": "D in place of H at H#1", "wavenumber_cm⁻¹": 1011, "shift_cm⁻¹": -413.1, "ratio_of_H's_to_D's": 1.409}], "anharmonic_in_r²SCAN": {"fundamental_cm⁻¹": 1330, "change_from_the_harmonic_%": -6.6, "first_overtone_cm⁻¹": 2576, "fundamental_with_D_cm⁻¹": 963, "ratio_of_H's_to_D's": 1.382, "change_in_Ge#2–H#1_in_Å_and_energy_in_eV": ["-0.392 1.214", "-0.196 0.207", "0.000 0.000", "0.196 0.103", "0.392 0.306", "0.589 0.530", "0.785 0.744"], "notes": ["Of the terms that are left out, the neighbours' giving way to its mean pull would by itself lower it by roughly 3%."]}, "by_method_with_64_sites_and_one_k_point_cm⁻¹": {"r²SCAN": 1468, "HSE06": 1426, "PBEsol": 1338, "RPBE": 1374}, "methods'_range_as_%_of_their_mean": 9.3}, {"r²SCAN_wavenumber_cm⁻¹": 729, "degeneracy": 2, "split_in_this_cell_into_cm⁻¹": [729, 728], "lies": "146% above the host's phonon bands", "motion": "H#1 moves across its bond to Ge#2: a bend, or wag.", "shares_of_its_kinetic_energy": {"H#1": 0.99}, "isotopes_in_r²SCAN": [{"change": "D in place of H at H#1", "wavenumber_cm⁻¹": 518, "shift_cm⁻¹": -211.0, "ratio_of_H's_to_D's": 1.408}], "by_method_with_64_sites_and_one_k_point_cm⁻¹": {"r²SCAN": 754, "HSE06": 766, "PBEsol": 691, "RPBE": 715}, "methods'_range_as_%_of_their_mean": 10.3}], "light_atoms_in_r²SCAN": [{"atom": "H#1", "neighbours_Å": {"Ge#2": 1.665}, "principal_axes": [{"axis": "-0.57 -0.58 0.58", "force_constant_eV/Å²": 7.46, "own_wavenumber_cm⁻¹": 1419, "quartiles_cm⁻¹": [1420, 1420, 1420]}, {"axis": "-0.45 0.81 0.36", "force_constant_eV/Å²": 1.96, "own_wavenumber_cm⁻¹": 726, "quartiles_cm⁻¹": [730, 730, 730]}, {"axis": "-0.68 -0.05 -0.73", "force_constant_eV/Å²": 1.95, "own_wavenumber_cm⁻¹": 726, "quartiles_cm⁻¹": [730, 730, 730]}], "harmonic_zero_point_energy_saved_by_D_meV": 52}], "bonds_by_method_with_64_sites_and_one_k_point_Å": {"H#1–Ge#2": {"r²SCAN": 1.639, "HSE06": 1.653, "PBEsol": 1.671, "RPBE": 1.663}}, "host_crystal": {"primitive_cell_Å": ["0.0000 2.8289 -2.8289", "-2.8285 -2.8288 0.0000", "0.0000 2.8289 2.8289"], "supercell_matrices": {"64 sites": [[2, 4, 2], [2, 0, 2], [2, 0, -2]]}}, "run_times": ["r²SCAN relaxation, force constants and local modes, in VASP, in the small cell, on a 2×2×2 k-mesh (65 atoms): 6,414 s on 32 vCPUs (AMD EPYC).", "r²SCAN relaxation and displacements, in VASP, in the small cell (65 atoms): 1,354 s on 16 vCPUs (AMD EPYC).", "HSE06 relaxation and displacements, in VASP, in the small cell (65 atoms): 3,845 s on 32 vCPUs (AMD EPYC).", "PBEsol relaxation and displacements, in VASP, in the small cell (65 atoms): 714 s on 16 vCPUs (AMD EPYC).", "RPBE relaxation and displacements, in VASP, in the small cell (65 atoms): 819 s on 16 vCPUs (Intel Xeon).", "r²SCAN single point at another spin, in VASP, in the small cell (65 atoms): 221 s on 32 vCPUs (AMD EPYC)."]}